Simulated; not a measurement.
{"formula": "Ag5GaAl6", "space_group": "C2/m", "property": "relaxed structure and formation energy", "method": {"name": "r²SCAN", "program": "dft", "known_error": "On alloys and other crystals with few anions or none in our tests, it missed measured formation enthalpies by 0.05 eV per atom and volumes by 1.5% on average. Its competing phases and elements may have used any of our builds. Put on one zero, their energies agreed within 0.13 meV per atom in nine of ten, but about one magnetic run in fifty ended in another state."}, "notes": ["A learned potential took the relaxation's first steps, and DFT finished it. No distortion of lower symmetry was looked for, except any that an order of spins or orbitals brings, so the crystal may be unstable against one.", "The hull is built from a list of measured and predicted phases of these elements, in the same method. Most of those were relaxed by a learned potential and then loosely by DFT, which in a few left the potential's cell as it was.", "In our tests the cohesive energies of 22 transition metals missed by 0.4 eV per atom on average, and a compound carries its elements' errors in proportion.", "The states at the Fermi level are averaged over about 0.1 eV.", "A label such as Ag1 counts that element's sites, in the structure's order.", "The formation energy is relative to fcc Ag, α-Ga and fcc Al.", "Our list of phases has no other structure of this formula, so none was compared."], "structure": {"cell": {"a": 5.137, "b": 8.825, "c": 8.923, "beta": 101.29}, "sites": [["Ag", "2a", 0, 0, 0], ["Ag", "4g", 0, 0.3332, 0], ["Ag", "4h", 0, 0.1668, 0.5], ["Ga", "2d", 0, 0.5, 0.5], ["Al", "4i", 0.2459, 0, 0.7503], ["Al", "8j", 0.2487, 0.1678, 0.2497]], "relaxed_in": "r²SCAN", "before_relaxation": {"source": "a calculated one from the Alexandria database", "space_group": "C2/m", "cell": {"a": 5.19, "b": 8.995, "c": 8.965, "beta": 101.58}, "sites": [["Ag", "2a", 0, 0, 0], ["Ag", "4g", 0, 0.3338, 0], ["Ag", "4h", 0, 0.1663, 0.5], ["Ga", "2d", 0, 0.5, 0.5], ["Al", "4i", 0.2454, 0, 0.7505], ["Al", "8j", 0.2476, 0.1684, 0.2498]]}}, "values": {"formation_energy_eV_per_atom": 0.006, "energy_above_hull_meV_per_atom": 42, "cohesive_energy_eV_per_atom": 3.22, "band_gap_eV": 0.0, "states_at_fermi_level_per_eV_per_atom": 0.28, "unenhanced_sommerfeld_coefficient_mJ_per_K2_per_mol_of_atoms": 0.65, "density_g_per_cm3": 6.46, "volume_Å3_per_atom": 16.53, "magnetic_order": "none", "dimensions_of_bonding": 3, "is_polar": false, "nearest_neighbours_Å": {"Ag–Al": 2.76, "Ga–Al": 2.78}, "neighbours": {"Ag1": "6 Al at 2.77 Å and 6 Ag (2 at 2.94 and 4 at 2.96 Å) [cuboctahedron]", "Ag2": "6 Al (2 at 2.76, 2 at 2.77 and 2 at 2.79 Å) and 6 Ag (2 at 2.94 and 4 at 2.96 Å) [cuboctahedron]", "Ag3": "6 Al (2 at 2.76, 2 at 2.77 and 2 at 2.78 Å), 3 Ga (1 at 2.94 and 2 at 2.96 Å) and 3 Ag (1 at 2.94 and 2 at 2.96 Å) [cuboctahedron]", "Ga": "6 Al (4 at 2.78 and 2 at 2.80 Å) and 6 Ag (2 at 2.94 and 4 at 2.96 Å) [cuboctahedron]", "Al1": "5 Ag (2 at 2.76 and 3 at 2.77 Å), 1 Ga at 2.80 Å and 6 Al (2 at 2.93, 2 at 2.94 and 2 at 2.99 Å) [cuboctahedron]", "Al2": "5 Ag at 2.76 to 2.79 Å, 1 Ga at 2.78 Å and 6 Al at 2.93 to 2.99 Å [cuboctahedron]"}, "lowest_mixture_of_other_formulas": [{"formula": "AgAl", "space_group": "Pmmn", "share_of_atoms": 0.833, "formation_energy_eV_per_atom": -0.043, "structure_is_from": "Alexandria"}, {"formula": "Al", "share_of_atoms": 0.083}, {"formula": "Ga", "share_of_atoms": 0.083}], "energy_above_that_mixture_meV_per_atom": 42}, "notes_on_the_results": {"notes": ["No lower state came from starting with parallel spins."]}, "run_times": {"relaxation_and_ground_state": ["The learned potential PET-MAD, first guess at the structure, which DFT may not use (12 atoms): 12 s on 4 vCPUs (AMD EPYC).", "r²SCAN single point, 2 runs (12 atoms): 14 s (48 k-points, spin-polarised) and 15 s (168 k-points, light settings) on 4 vCPUs (AMD EPYC).", "r²SCAN single point, 3 runs (12 atoms): from 9 s (168 k-points, spin-polarised, light settings) to 11 s (480 k-points) on 16 vCPUs (AMD EPYC), summing to 29 s.", "r²SCAN relaxation, 2 runs (12 atoms): 16 s (245 k-points, 7 steps) and 19 s (480 k-points, 5 steps) on 16 vCPUs (AMD EPYC).", "r²SCAN single point with band energies (12 atoms, 288 k-points, bands at 358 k-points): 16 s on 16 vCPUs (AMD EPYC).", "Together these used 24 vCPU-minutes."]}}